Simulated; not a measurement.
{"formula": "Gd2ZnO4", "space_group": "C2/m", "property": "electric field gradients and quadrupole couplings", "method": {"name": "r²SCAN", "program": "dft", "known_error": "In our tests on 74 crystals, none a known magnet or with a U, 83 quadrupole couplings lay typically 10% from the measured ones, but small ones can be far off, and in four salts with nearly degenerate d orbitals Fe's Mössbauer splittings were mostly 1.6 to 3 times too large."}, "notes": ["The gradients are for atoms at rest. Vzz is the tensor's principal value of largest size. A coupling is the size of eQVzz/h, for the isotope's tabulated quadrupole moment Q (Stone, IAEA, INDC(NDS)-0833, 2021). A site's number counts its element's sites in the structure's order.", "Spin–orbit coupling is left out, which can move the gradients at and beside Gd. In our tests it moved some heavy elements' by next to nothing, and Bi's in Bi₂Se₃ by over half.", "The gradient at Gd1 and Gd2 is less sure than the known error says: in our tests on three metals, Gd's was 0.4 to 1.6 times the measured one.", "The gradients are those of the magnetic state, whose order, uneven filling of the orbitals or slight distortion can give a site a gradient or an asymmetry that the structure's symmetry forbids. Where it makes a site's atoms differ, the largest is given. An NQR line leaves out the hyperfine field of that order, which would split it.", "The remaining notes are on the crystal's structure and ground state.", "The gap in r²SCAN is typically 20 to 30% too narrow, by our tests.", "r²SCAN can choose the wrong magnetic order, or give one to a crystal that really has none."], "caution": "Some of these results are doubtful; see the notes after them.", "values": {"sites": {"Gd1": {"Vzz_1e21_V_per_m2": -10.1, "asymmetry": 0.97, "isotope": "155Gd", "quadrupole_coupling_size_MHz": 309, "highest_NQR_line_MHz": 177}, "Gd2": {"Vzz_1e21_V_per_m2": 16.4, "asymmetry": 0.36, "isotope": "155Gd", "quadrupole_coupling_size_MHz": 502, "highest_NQR_line_MHz": 257}, "Zn": {"Vzz_1e21_V_per_m2": -15.4, "asymmetry": 0.08, "Vzz_axis": "towards a neighbouring O", "isotope": "67Zn", "quadrupole_coupling_size_MHz": 45.6, "highest_NQR_line_MHz": 13.7}, "O1": {"Vzz_1e21_V_per_m2": 0.98, "asymmetry": 0.94, "isotope": "17O", "quadrupole_coupling_size_MHz": 0.606, "highest_NQR_line_MHz": 0.162}, "O2": {"Vzz_1e21_V_per_m2": -3.1, "asymmetry": 0.56, "isotope": "17O", "quadrupole_coupling_size_MHz": 1.92, "highest_NQR_line_MHz": 0.546}, "O3": {"Vzz_1e21_V_per_m2": 5.47, "asymmetry": 0.29, "isotope": "17O", "quadrupole_coupling_size_MHz": 3.38, "highest_NQR_line_MHz": 0.999}, "O4": {"Vzz_1e21_V_per_m2": 5.3, "asymmetry": 0.31, "isotope": "17O", "quadrupole_coupling_size_MHz": 3.28, "highest_NQR_line_MHz": 0.967}}}, "structure": {"cell": {"a": 13.507, "b": 3.605, "c": 9.823, "beta": 120.53}, "sites": [["Gd", "4i", 0.1136, 0, 0.4515], ["Gd", "4i", 0.3444, 0, 0.1867], ["Zn", "4i", 0.3458, 0, 0.7865], ["O", "4i", 0.0796, 0, 0.6546], ["O", "4i", 0.2551, 0, 0.3655], ["O", "4i", 0.2966, 0, 0.9298], ["O", "4i", 0.4525, 0, 0.7212]], "relaxed_in": "r²SCAN", "starting_structure": "a guess, made by putting other elements into another crystal's structure, and relaxing or resizing it with learned potentials"}, "ground_state": {"method": "r²SCAN", "program": "dft", "energy_above_hull_meV_per_atom": 53, "magnetic_order": "antiferromagnetic", "kind_of_order_is_decided_in_this_method": false}, "notes_on_the_results": {"notes": ["Where the asymmetry is near 1, Vzz's sign and axis say little.", "The remaining notes are on the crystal's structure and ground state.", "The magnetic order is undecided, since the lowest states are too close to rank with confidence."]}, "run_times": {"this_property": ["r²SCAN single point with electric field gradients (28 atoms, 100 k-points, spin-polarised): 61 s on 16 vCPUs (AMD EPYC)."]}}